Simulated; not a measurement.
{"formula": "TaWMo2", "space_group": "P4/mmm", "property": "optical response and colour of a metal", "method": {"name": "r²SCAN", "program": "dft", "known_error": "In our tests on 21 metals, its reflectance near 633 nm missed the measured one by 4 percentage points in the median, but by 19 to 28 in copper, TiN and AuAl₂, and in an earlier test by 38 in VN."}, "notes": ["The spectrum is that of independent particles, without local fields or spin–orbit coupling. The free electrons' damping isn't calculated, but taken as 0.1 eV. The transitions between bands are smeared by 0.1 eV, and their lifetimes, which would smooth peaks and dips, are left out.", "A reflectance is a flat surface's at normal incidence, and the colour is that of its mirror reflection in daylight. They and ε are means over polarisations. The film is free-standing and has that mean ε, and the sunlight is AM1.5G. The sphere is far smaller than the wavelength, and a value for a range is a mean over photon energy.", "The lowest plasmon is taken as the first energy at which ε₁ rises through zero with an ε₂ under 2, or under 5 if that zero is sharp. The strongest peak of energy loss can lie far higher. Over 8 eV ε₁ often grazes zero, so the plasmon can be many eV wide, and another zero could have counted. Its energy hasn't been tested against measurement."], "values": {"unscreened_plasma_energy_of_free_electrons_eV": 7.41, "polarisation_of_plasmon_and_onset": "none, as they are those of the mean ε", "lowest_plasmon_eV": 11.98, "interband_onset_eV": null, "reflectance_percent": {"450 nm": 53, "550 nm": 52, "633 nm": 58, "650 nm": 59}, "permittivity_at_633_nm": {"ε1": -2.9, "ε2": 22}, "interband_ε2": {"0.5 eV": 10, "0.75 eV": 21, "1 eV": 30, "1.25 eV": 34, "1.5 eV": 34, "2 eV": 21, "3 eV": 23, "5 eV": 21}, "plasmonic_quality_−ε1/ε2_at_633_nm": 0.13, "colour_CIELAB": {"L*": 78, "a*": 4, "b*": 0, "C*": 4}, "sunlight_absorbed_by_an_opaque_piece_percent": 36, "daylight_through_a_10_nm_film_percent": 21, "width_of_hyperbolic_range_eV": 0.0, "absorption_of_a_small_sphere_in_water_um2_per_um3": {"400 to 700 nm": 11, "700 to 1350 nm": 4.1}, "mean_interband_ε2_from_800_to_2500_nm": 27}, "structure": {"cell": {"a": 3.186, "c": 6.38}, "sites": [["Ta", "1a", 0, 0, 0], ["W", "1b", 0, 0, 0.5], ["Mo", "2h", 0.5, 0.5, 0.2552]], "relaxed_in": "r²SCAN", "starting_structure": "a calculated one from the Open Quantum Materials Database"}, "ground_state": {"method": "r²SCAN", "program": "dft", "energy_above_hull_meV_per_atom": 4, "magnetic_order": "none"}, "notes_on_the_results": {"notes": ["The mean ε₁ first rises through zero at 2.11 eV, but with an ε₂ of 21 that is too damped to count as a plasmon. The lowest zero that is sharp, or has little loss, is the plasmon at 11.98 eV.", "Up to 8 eV, the mean ε₂ of the transitions between bands has local peaks of 34 at 1.4 eV and 23 at 4.7 eV. It is already over 1 at 0.3 eV, the lowest energy that is looked at, so no onset is given. A clear window, in which it stays under 1 just above the plasmon, is looked for only where the plasmon lies under 5 eV.", "The absorption of a small sphere of it in water has no strong, clear peak between 0.5 and 5 eV, but rises to 25 μm² per μm³ by 5 eV. The sphere's plasmon needs ε₁ near −3.5 and a small ε₂.", "From 4.52 eV to 4.64 eV, ε₁ is negative for one polarisation and positive for another, and that is the widest of several such stretches. But to count as hyperbolic it has to be larger in size than ε₂ in both, and no such range is 0.05 eV wide. Within that stretch it comes nearest at 4.58 eV, where ε is −0.99 + 23i across c and 1.1 + 23i along c."]}, "run_times": {"this_property": ["r²SCAN single point with independent-particle optics (4 atoms, 968 k-points, 484-point k-mesh for the optics, 69 bands, k·p interpolation between the k-points): 50 s on 4 vCPUs (AMD EPYC)."]}}